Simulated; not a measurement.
{"formula": "Mg4Pd2Cu", "space_group": "R-3m", "property": "optical response and colour of a metal", "method": {"name": "r²SCAN", "program": "dft", "known_error": "In our tests on 21 metals, its reflectance near 633 nm missed the measured one by 4 percentage points in the median, but by 19 to 28 in copper, TiN and AuAl₂, and in an earlier test by 38 in VN."}, "notes": ["The spectrum is that of independent particles, without local fields or spin–orbit coupling. The free electrons' damping isn't calculated, but taken as 0.1 eV. The transitions between bands are smeared by 0.1 eV, and their lifetimes, which would smooth peaks and dips, are left out.", "A reflectance is a flat surface's at normal incidence, and the colour is that of its mirror reflection in daylight. They and ε are means over polarisations. The film is free-standing and has that mean ε, and the sunlight is AM1.5G. The sphere is far smaller than the wavelength, and a value for a range is a mean over photon energy.", "The lowest plasmon is taken as the first energy at which ε₁ rises through zero with an ε₂ under 2, or under 5 if that zero is sharp. The strongest peak of energy loss can lie far higher."], "structure": {"cell": {"a": 4.471, "c": 21.179}, "sites": [["Mg", "6c", 0, 0, 0.129], ["Mg", "6c", 0, 0, 0.3829], ["Pd", "6c", 0, 0, 0.2577], ["Cu", "3a", 0, 0, 0]], "relaxed_in": "r²SCAN", "starting_structure": "a calculated one from the Alexandria database"}, "values": {"unscreened_plasma_energy_of_free_electrons_eV": 6.31, "least_unscreened_plasma_energy_over_polarisations_eV": 5.96, "polarisation_of_plasmon_and_onset": "none, as they are those of the mean ε", "lowest_plasmon_eV": 7.62, "interband_onset_eV": null, "reflectance_percent": {"450 nm": 59, "550 nm": 77, "633 nm": 83, "650 nm": 83}, "permittivity_at_633_nm": {"ε1": -17, "ε2": 7.9}, "interband_ε2": {"0.5 eV": 79, "0.75 eV": 66, "1 eV": 42, "1.25 eV": 26, "1.5 eV": 15, "2 eV": 6.9, "3 eV": 6.6, "5 eV": 3.5}, "plasmonic_quality_−ε1/ε2_at_633_nm": 2.1, "colour_CIELAB": {"L*": 90, "a*": 0, "b*": 14, "C*": 14}, "sunlight_absorbed_by_an_opaque_piece_percent": 21, "daylight_through_a_10_nm_film_percent": 42, "width_of_hyperbolic_range_eV": 0.0, "absorption_of_a_small_sphere_in_water_um2_per_um3": {"400 to 700 nm": 27, "700 to 1350 nm": 2.2}, "mean_interband_ε2_from_800_to_2500_nm": 44}, "ground_state": {"method": "r²SCAN", "program": "dft", "energy_above_hull_meV_per_atom": 60, "magnetic_order": "none"}, "notes_on_the_results": {"notes": ["The free electrons' plasma energy is 6.31 eV (6.5 across c and 6.0 along c). With the transitions between bands, the lowest plasmon lies at 7.62 eV, where the mean ε₁ rises through zero and ε₂, with the free electrons' part, is 1.9. By axis, the lowest plasmons are: none under 8 eV across c and 7.57 eV along c.", "The mean ε₂ of the transitions between bands is already over 1 at 0.3 eV, the lowest energy that is looked at, so no onset is given. A clear window, in which it stays under 1 just above the plasmon, is looked for only where the plasmon lies under 5 eV.", "At 633 nm, depending on the polarisation, it reflects 84% across c and 81% along c, a contrast of 3 points.", "The absorption of a small sphere of it in water has no strong, clear peak between 0.5 and 5 eV, but rises to 137 μm² per μm³ by 5 eV. The sphere's plasmon needs ε₁ near −3.5 and a small ε₂.", "From 7.58 eV to 8 eV, the highest that is looked at, ε₁ is negative for one polarisation and positive for another. But to count as hyperbolic it has to be larger in size than ε₂ in both, and no such range is 0.05 eV wide. Within that stretch it comes nearest at 7.99 eV, where ε is −0.07 + 2.1i across c and 0.08 + 2.0i along c."]}, "run_times": {"this_property": ["r²SCAN single point with independent-particle optics (7 atoms, 500 k-points, 96 bands, k·p interpolation between the k-points): 56 s on 4 vCPUs (AMD EPYC)."]}}